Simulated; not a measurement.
{"formula": "TaFeRuGa", "space_group": "F-43m", "property": "effective masses", "method": {"name": "r²SCAN without spin–orbit coupling or phonons, as the bare bands' conductivity masses, averaged over each edge's carriers at 300 K", "program": "The DFT code and BoltzTraP2 26.3.1", "known_error": "We have no test on the edges of a gap that may lie between d levels, whose masses depend strongly on the functional."}, "notes": ["The distance to the next band is the least at one k-point, among the states within 0.1 eV of the edge.", "Spin–orbit coupling on its heavy atoms can change the masses markedly.", "Spin–orbit coupling splits a degenerate valence top, and in our tests on nine cubic crystals made the holes' density-of-states mass 1.8 times lighter.", "The remaining notes are on the crystal's structure and ground state.", "r²SCAN puts the magnetic metals Cr, Fe and Co too low in energy beside many of their compounds, so one that has been made can seem unstable, most of all where that element is among its competing phases.", "In an intermetallic compound, boride, carbide or silicide of a transition metal, the gap in r²SCAN can be too wide as well as too narrow."], "caution": "Some of these results are doubtful; see the notes after them.", "structure": {"cell": {"a": 6.025}, "sites": [["Ta", "4a", 0, 0, 0], ["Fe", "4c", 0.25, 0.25, 0.25], ["Ru", "4d", 0.75, 0.75, 0.75], ["Ga", "4b", 0.5, 0.5, 0.5]], "relaxed_in": "r²SCAN", "starting_structure": "a calculated one from the Open Quantum Materials Database"}, "values": {"electron_mass_mₑ": 1.0, "electron_density_of_states_mass_mₑ": 5.6, "effective_density_of_conduction_states_at_300_K_per_cm3": 3.3e+20, "conduction_bottom_at": "X", "distance_to_the_next_conduction_band_eV": 0.0, "hole_mass_mₑ": 0.29, "hole_density_of_states_mass_mₑ": 0.67, "effective_density_of_valence_states_at_300_K_per_cm3": 1.4e+19, "valence_top_at": "Γ", "distance_to_the_next_valence_band_eV": 0.0}, "ground_state": {"method": "r²SCAN", "program": "dft", "energy_above_hull_meV_per_atom": 66, "magnetic_order": "none"}, "notes_on_the_results": {"notes": ["Three bands meet at the valence top.", "The gap of these bands, 0.28 eV, is well under HSE06's with spin–orbit coupling, 1.03, but HSE06 can overstate the gaps of such compounds, so either may be the nearer."]}, "run_times": {"this_property": ["r²SCAN single point with band energies, 7 runs (4 atoms, 432 k-points): from 5 s (bands at 1 k-point) to 14 s (bands at 320 k-points) on 4 vCPUs (AMD EPYC), summing to 75 s.", "BoltzTraP2, band interpolation and Boltzmann transport (4 atoms, 6 bands, 585 irreducible k-points): 54 s on 4 vCPUs (Intel Xeon).", "Together these used 8.6 vCPU-minutes."]}}